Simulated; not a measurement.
{"title": "Selective deposition: a molecule's loss from a full layer of SiMe₃(NMe₂) [(dimethylamino)trimethylsilane] on β-Si₃N₄(0001) with 6.0 OH and 6.0 NH per nm², by heat", "notation": "A star marks what is bound to the surface. Where an atom or a bond is called the face's, it may be the layer's.", "scope": "Only a few sorts of loss were searched, and “the by-product” is whatever leaves the layer. The molecule's going back as it came isn't among them. A step that takes a proton of the face's was tried only for a molecule with one nearby. No other isomer of what leaves was searched.", "series": [{"series": "Selective deposition: a molecule's loss from a layer of SiMe₃(NMe₂) [(dimethylamino)trimethylsilane] on each surface, by heat", "what_changes": "the surface"}, {"series": "Selective deposition: a molecule's loss from a layer of each inhibitor on β-Si₃N₄(0001) with 6.0 OH and 6.0 NH per nm², by heat", "what_changes": "the inhibitor"}], "method": {"slab": "The slab was cut from the bulk crystal, with five atomic planes. Its lowest layers are held at the bulk's places, and their cut bonds are capped with H. Its top was annealed with the learned potential PET-MAD-S 1.6, and r²SCAN+rVV10 then chose among several forms. It carries a layer of SiC₃H₉ from SiMe₃(NMe₂), held by Si–O bonds, in place of some of the face's H (SiMe₃(NMe₂) + H* → SiC₃H₉* + C₂H₇N), with 3 in the cell, or 2.0 per nm². Learned potentials proposed that packing, and it's full by our own criterion. For each sort of loss up to three molecules were tried, from the half that the potential finds better held (or the nearest pairs, for a disulfide), and the easiest is given. A weaker one may go sooner, and the last ones later. For this record DFT relaxed all but the 60 held atoms of the slab's 186 (Si₄₈C₉H₆₀N₆₀O₉), in a periodic cell of 13.16 by 13.16 Å at 120° (1.50 nm²) that is 27.5 Å high.", "dft": "Plane-wave PAW DFT, with a cutoff of 540 eV (around which the plane waves fade out), the Γ point alone, Gaussian smearing of 0.01 eV and a dipole correction. Each gas is one molecule in a box, at the same cutoff. Structures were converged on r²SCAN+rVV10's own forces, to 0.03 eV/Å unless a doubt says otherwise, by our optimiser, in which a learned potential only chooses the next point. Each energy is then a single point with a search for lower electronic states, magnetic ones included. The values in HSE06-D3(BJ), optB88-vdW, rev-vdW-DF2 and ωB97M-V are such single points on r²SCAN+rVV10's structures, and not those methods' own minima or saddles.", "search_for_reactions": "The sorts of reaction were chosen by rule, from the molecule's groups and the face's sites. Each was searched with the potential PET-MAD (PET-MAD-S 1.6, learned from r²SCAN without spin), with D3(BJ) added, from many conformers at a few sites of each kind, by climbing from half-made bonds and by driving them. DFT followed the likeliest paths of the likeliest sorts, going by their tops and by how firmly their products are held. A product is its own path's, and a lower one may lie at another site. No barrier was searched for between the layer and a path's own start. A lower path, or another reaction altogether, may exist.", "warnings": "The optimiser's points go through the program's interface for dynamics, which can warn of a trajectory's energy whenever the search jumps to an unrelated structure. A real change of electronic state at a given structure shows against its single point, and is then listed as a doubt.", "states": "All of these are r²SCAN+rVV10's, unless a key names another method. An atom's number is its place in the cell, and a bonded neighbour is any atom within about 1.3 times the sum of the covalent radii, which at a saddle can be a mere contact. Energies count from the surface before the step, with any arriving gas far away. A slab's gap and edges are those of the whole thin slab at its k-points, surface states and underside included, so they aren't the material's own. Where a molecule has no bound empty level, its LUMO is a state of its box. The dipole is the whole cell's, and is positive where its positive end is on top. Positions are those of the molecule and the atoms that hold it, with the vacuum along +z."}, "known_errors": ["This method's transition states missed our check against measurements: r²SCAN+rVV10 put 18 of 19, mostly of small molecules on silicon and metals, lower against the gas than experiments do, and was off by 0.38 eV on average (76% of their mean size, or 3.7 decades in a rate at 250 °C), and rev-vdW-DF2 by 0.30 eV (59%). A second check judged r²SCAN+rVV10's mean errors by pass marks that we fixed beforehand. Its measurements are mostly of small molecules, and its desorptions mostly of weakly bound ones, near 200 K. The 55 free-energy barriers to desorption from metals were 22% off, mostly too high, which passes, but is no better than guessing one value for all (rev-vdW-DF2 was 30% off, mostly too low, and misses). Without Au and Ag r²SCAN+rVV10's error is 32%, which would miss. The 31 on bare oxides and graphite were 18% off, which passes (rev-vdW-DF2 was 29% off, and misses). The 20 prefactors of desorption were 1.5 decades off, mostly too high, which only just passes, but is no better than guessing one value for all. The 16 free-energy barriers to a first reaction on metals were 26% off, mostly too low, which misses (rev-vdW-DF2 was 26% off, mostly too low, and misses). The 14 free-energy barriers to a layer's decomposition on metals were 51% off, mostly too high, which misses, and is no better than guessing one value for all (rev-vdW-DF2 was 50% off, and misses). The worst was four times too high, in a perfect layer that left its fragments no free site, and 3 more layers gave no value. The 10 chances that a precursor reacts at a collision were 4.2 decades off, too high in 8, which misses, and is no better than guessing one value for all (rev-vdW-DF2 was 4.0 decades off, too high in 8, and misses). About half of those references are our estimates from the dose that saturates a face, whereas the calculation is for its best site. The 12 chances that H₂ or CH₄ reacts at a collision with a metal were 1.6 decades off, too high in 12, which passes (rev-vdW-DF2 was 1.0 decades off, too high in 10, and passes). The 43 full layers' densities were 27% off, which misses. On metals the outcome was right for 42 of 43 molecules that react on heating, and 18 of 27 that leave whole, which misses. Another 5 of its slowest cases hadn't ended. No rate was checked for a precursor of Mo, Ru or Hf, on a native oxide, or for any precursor on a layer.", "Outside the rates, energies are electronic ones, extrapolated to no smearing, with no zero-point, thermal or entropy terms and no spin–orbit coupling. They hold for this slab and coverage, and the slab's size wasn't varied for this case.", "The layer is one small, perfect patch, and its neighbours' rearranging adds noise to every energy. A molecule beside a gap, a step or an earlier loss may go much sooner. One that has made further bonds to the face or to its neighbours, which this layer leaves out, may go much later.", "These are calculated steps on ideal slabs, and no forecast of whether or where a film grows, even where the methods agree. A rule that we built on such steps called 22 of 50 published cases of selective deposition rightly (44%), where always saying “no selectivity” gets 25.", "The hydroxylated Si₃N₄ slab isn't in its lowest form. The values here count from the slab as it was prepared, unless they say otherwise."], "reactions": [{"sort": "leaving with a proton of the face's", "equation": "C₃H₉OSi* + H* → C₃H₁₀OSi", "reacting_bonds": {"where_the_path's_search_began": "with the proton of an NH bonded to two Si, for the first molecule that was tried", "bonds_to_form": ["H132–O140", "N99–Si89"], "bonds_to_break": ["N99–H132", "O140–Si89"]}, "outcome": "No saddle was found. The atoms were dragged into the product's bonding, and fell out of it when they were let go. So as far as it was followed, the step needs only the rise to the products apart. The rest of the way to the gas wasn't calculated. The path gave no sound product, so that was searched for apart, with the potential, and relaxed by DFT.", "doubts": ["Some of these results are doubtful; see the notes after them."], "values": [{"quantity": "reaction energy with the by-product in the gas, from the surface before it", "eV": {"r²SCAN+rVV10": 4.35, "HSE06-D3(BJ)": 4.49, "optB88-vdW": 4.3, "rev-vdW-DF2": 4.04, "ωB97M-V": 4.44}, "agreement": "The slab's 5 methods with dispersion agree on the sign, and span 0.45 eV, or 10% of r²SCAN+rVV10's value."}], "states": [{"state": "the path's start", "is": "a minimum", "energy_eV": 0.01, "lengths_Å": {"H132–O140": 2.38, "N99–Si89": 3.34, "N99–H132": 1.01, "O140–Si89": 1.62}}, {"state": "the path's end", "is": "no minimum, but the point to which the atoms were dragged", "energy_eV": 4.88, "lengths_Å": {"H132–O140": 0.97, "N99–Si89": 2.27, "N99–H132": 2.2, "O140–Si89": 3.11}}, {"state": "the leaving gas", "is": "a molecule of SiC₃H₁₀O", "lengths_Å": {"H132–O140": 0.96}, "bonded_neighbours_Å": {"H132": "O140 0.96", "O140": "H132 0.96, Si161 1.66"}, "bader_charges_e": {"H132": 0.58, "O140": -1.43}, "homo_lumo_gap_eV": {"r²SCAN+rVV10": 6.59, "HSE06-D3(BJ)": 6.97}}, {"state": "the settled product", "bonded_neighbours_Å": {"Si89": "O140 1.61, N95 1.73, N101 1.73, N83 1.74", "N99": "H132 1.01, Si85 1.69, Si72 1.70", "H132": "N99 1.01", "O140": "Si89 1.61, Si161 1.66"}, "bader_charges_e": {"Si89": 3.26, "N99": -2.02, "H132": 0.42, "O140": -1.7}, "gap_eV": {"r²SCAN+rVV10": 3.17, "HSE06-D3(BJ)": 4.07}, "dipole_e_Å": -0.48}], "positions_Å": {"the settled product": "Si72 11.98 2.40 11.57; N83 10.96 1.00 11.56; Si85 14.69 2.22 13.00; Si89 10.44 0.24 13.03; N95 8.74 -0.03 13.14; N99 13.01 2.38 12.92; N101 11.14 -1.35 12.98; H132 12.55 2.68 13.77; O140 10.93 1.08 14.31; Si161 10.89 1.12 15.97; C162 12.40 2.06 16.51; H163 12.44 2.12 17.61; H164 13.32 1.58 16.18; H165 12.40 3.08 16.13; C166 9.35 1.99 16.52; H167 9.30 2.03 17.61; H168 8.44 1.49 16.16; H169 9.31 3.03 16.16; C170 10.91 -0.64 16.60; H171 10.08 -1.21 16.18; H172 10.81 -0.66 17.69; H173 11.84 -1.15 16.35"}, "notes_on_the_results": {"doubts": ["The surface after the step isn't the equation's product, since N99–Si89 parted again as it relaxed."]}}], "rates": {"about": "Rates are by transition-state theory, from each named method's energies on r²SCAN+rVV10's structures, with a value for each temperature. The spread is the range of the methods' logarithms. rev-vdW-DF2 and optB88-vdW are close kin, so their agreement shows little. Gases are ideal, with their translation, rigid rotation, symmetry number and spin. Calculated vibrations are r²SCAN+rVV10's harmonic ones, of the whole molecule and of the surface's light atoms that it engages. A small imaginary one counts as real, and any under 50 cm⁻¹ is raised to that. Every site is taken to cover 0.2 nm², to match the calculated one, to ignore its neighbours and to trap each molecule that strikes it while it's empty. Desorption follows from that by detailed balance. “At once” marks a constant over kT/h, about 10¹³ s⁻¹, where this theory fails and no spread is given. A reaction's rate is how fast an unreacted site is converted for good, if that were its only reaction. A layer's group that leaves as a molecule counts as lost only once it's in the gas. Tunnelling, other conformers and a weakly bound molecule's free gliding are left out, so the spread isn't the whole error. These are single steps on an ideal face, and not rates of growth.", "celsius": [150, 250, 350, 450], "reactions": [{"equation": "C₃H₉OSi* + H* → C₃H₁₀OSi", "note": "Its energy rises all the way to its products, with no transition state.", "vibrations": "calculated", "log10_rate_per_site_per_second": {"r²SCAN+rVV10": [-31.3, -21.7, -15.1, -10.4], "rev-vdW-DF2": [-27.7, -18.7, -12.7, -8.3], "optB88-vdW": [-30.7, -21.1, -14.7, -10.1], "HSE06-D3(BJ)": [-33.0, -23.0, -16.3, -11.4], "ωB97M-V": [-32.4, -22.6, -15.9, -11.1], "spread": [5.3, 4.3, 3.6, 3.1]}}]}, "notes_on_the_results": {"doubts": ["The crystal's own narrow channels run straight through the slab, to its held back. Its lowest empty level lies at its back."]}, "run_times": ["r²SCAN+rVV10 relaxation, with the learned potential PET-MAD choosing the steps, 3 runs (171 to 186 atoms): 71 to 122 s each on 16 vCPUs (AMD EPYC).", "r²SCAN+rVV10 single point, with a search for lower electronic states, 5 runs (171 to 186 atoms): 63 to 103 s each on 16 vCPUs (AMD EPYC, Intel Xeon).", "search for the step's paths with the learned potential PET-MAD and D3(BJ) (186 atoms): 12,424 s on 32 vCPUs (AMD EPYC).", "r²SCAN+rVV10 search for saddles and their ends in the DFT code, with the learned potential PET-MAD choosing the steps (186 atoms): 2,300 s on 16 vCPUs (AMD EPYC).", "r²SCAN+rVV10 relaxation of a molecule in the DFT code, with the learned potential PET-MAD choosing the steps (15 atoms): 43 s on 8 vCPUs (Intel Xeon).", "r²SCAN+rVV10 single point of a molecule in the DFT code, with a search for lower electronic states (15 atoms): 53 s on 8 vCPUs (Intel Xeon).", "search for the lowest product with the learned potential PET-MAD and D3(BJ) (186 atoms): 452 s on 32 vCPUs (AMD EPYC).", "rev-vdW-DF2 single point, with a search for lower electronic states, 3 runs (171 to 186 atoms): 53 to 112 s each on 16 vCPUs (AMD EPYC, Intel Xeon).", "optB88-vdW single point, with a search for lower electronic states, 3 runs (171 to 186 atoms): 49 to 78 s each on 16 vCPUs (AMD EPYC).", "HSE06-D3(BJ) single point, with a search for lower electronic states, 2 runs (171 to 186 atoms): 16 to 20 s each on one H200.", "ωB97M-V single point, with a search for lower electronic states, 3 runs (171 to 186 atoms): 31 to 34 s each on one H200.", "rev-vdW-DF2 single point of a molecule in the DFT code, with a search for lower electronic states (15 atoms): 35 s on 8 vCPUs (Intel Xeon).", "optB88-vdW single point of a molecule in the DFT code, with a search for lower electronic states (15 atoms): 47 s on 8 vCPUs (Intel Xeon).", "HSE06-D3(BJ) single point of a molecule in the DFT code, with a search for lower electronic states (15 atoms): 58 s on 8 vCPUs (Intel Xeon).", "ωB97M-V single point of a molecule in the DFT code, with a search for lower electronic states (15 atoms): 147 s on 8 vCPUs (Intel Xeon).", "HSE06-D3(BJ) single point, with a search for lower electronic states (171 atoms): 18 s on one H100.", "r²SCAN+rVV10 force constants by finite differences in the DFT code, 5 runs (171 to 186 atoms): 760 to 2,293 s each on 16 vCPUs (AMD EPYC, Intel Xeon).", "r²SCAN+rVV10 force constants by finite differences in the DFT code (15 atoms): 961 s on 8 vCPUs (Intel Xeon)."]}